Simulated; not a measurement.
{"formula": "FeRh4In3", "space_group": "P4/mmm", "property": "electric field gradients and quadrupole couplings", "method": {"name": "r²SCAN", "program": "dft", "known_error": "In our tests on 74 crystals, none a known magnet or with a U, 83 quadrupole couplings lay typically 10% from the measured ones, but small ones can be far off, and in four salts with nearly degenerate d orbitals Fe's Mössbauer splittings were mostly 1.6 to 3 times too large."}, "notes": ["The gradients are for atoms at rest. Vzz is the tensor's principal value of largest size. A coupling is the size of eQVzz/h, for the isotope's tabulated quadrupole moment Q (Stone, IAEA, INDC(NDS)-0833, 2021). A site's number counts its element's sites in the structure's order.", "Spin–orbit coupling is left out, which can move the gradients at and beside In. In our tests it moved some heavy elements' by next to nothing, and Bi's in Bi₂Se₃ by over half.", "The gradients are those of the magnetic state, whose order, uneven filling of the orbitals or slight distortion can give a site a gradient or an asymmetry that the structure's symmetry forbids. Where it makes a site's atoms differ, the largest is given. An NQR line leaves out the hyperfine field of that order, which would split it.", "The remaining notes are on the crystal's structure and ground state.", "r²SCAN puts the magnetic metals Cr, Fe and Co too low in energy beside many of their compounds, so one that has been made can seem unstable, most of all where that element is among its competing phases.", "r²SCAN can give a metal moments that are too large, or that the real one lacks, and can choose the wrong order."], "caution": "Some of these results are doubtful; see the notes after them.", "structure": {"cell": {"a": 3.097, "c": 13.084}, "sites": [["Fe", "1a", 0, 0, 0], ["Rh", "2h", 0.5, 0.5, 0.1086], ["Rh", "2h", 0.5, 0.5, 0.3694], ["In", "1b", 0, 0, 0.5], ["In", "2g", 0, 0, 0.2405]], "relaxed_in": "r²SCAN", "starting_structure": "a calculated one from the Alexandria database"}, "values": {"sites": {"Fe": {"Vzz_1e21_V_per_m2": 2.7, "asymmetry": 0.0}, "Rh1": {"Vzz_1e21_V_per_m2": -2.91, "asymmetry": 0.0}, "Rh2": {"Vzz_1e21_V_per_m2": 2.62, "asymmetry": 0.0}, "In1": {"Vzz_1e21_V_per_m2": -2.64, "asymmetry": 0.0, "Vzz_axis": "along c", "isotope": "115In", "quadrupole_coupling_size_MHz": 49.3, "highest_NQR_line_MHz": 8.22}, "In2": {"Vzz_1e21_V_per_m2": -2.73, "asymmetry": 0.0, "Vzz_axis": "along c", "isotope": "115In", "quadrupole_coupling_size_MHz": 51.0, "highest_NQR_line_MHz": 8.5}}}, "ground_state": {"method": "r²SCAN", "program": "dft", "energy_above_hull_meV_per_atom": 7, "magnetic_order": "antiferromagnetic", "kind_of_order_is_decided_in_this_method": false}, "notes_on_the_results": {"notes": ["By Löwdin's projections, In1's p orbital along the axis of Vzz holds 0.72 electrons, and the two across it 0.69 each on average; In2's p orbital along the axis of Vzz holds 0.79 electrons, and the two across it 0.71 each on average. These counts move charge from anions to cations, so they compare only between sites with like neighbours, and to about 0.03 electron. In our tests an imbalance of under 0.2 electron followed the gradient poorly.", "At Fe, Rh1 and Rh2, a coarser mesh of k-points may change the gradient by up to a quarter, or by 0.04 × 10²¹ V/m² where it is small.", "The remaining notes are on the crystal's structure and ground state.", "The magnetic order is undecided, since the lowest states are too close to rank with confidence."]}, "run_times": {"this_property": ["r²SCAN single point with electric field gradients, 2 runs (16 atoms, spin-polarised): 30 s (338 k-points) and 62 s (900 k-points) on 16 vCPUs (AMD EPYC).", "r²SCAN single point (16 atoms, 338 k-points, spin-polarised): 37 s on 16 vCPUs (AMD EPYC).", "Together these used 34 vCPU-minutes."]}}